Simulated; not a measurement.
{"series": "The ions of AuClL (L neutral), in the gas", "what_changes": "the ligand L", "about": "These values are gathered from the members' own records, and the series may have further members that aren't given here. A pair of members is compared in the methods that have both. The methods disagree on it if two put it in opposite orders, each by more than any stated margin, and it's otherwise too close to tell if one is within that margin. Signs are counted likewise. A percentage is null where the mean size is within the margin. Agreement between methods doesn't show that they're right.", "quantities": [{"quantity": "the vertical ionisation energy, in eV", "methods_and_checks": ["Single points in PySCF, in a triple-zeta basis with diffuse functions (quadruple zeta for CCSD(T)), on ωB97X-D3(BJ) structures, with a shared spin–orbit shift and, unless the value is vertical, zero-point energy. A member may never have been made. The check that follows covers only the members that are marked as within it. On 24 measured vertical ionisation energies of transition metals' compounds (d⁰ and d¹⁰ halides and oxides, metallocenes and two carbonyls), ωB97M-V is off by a mean of 0.22 eV (2.3%), which passes the limit of 5% that was set beforehand, as do its trends."], "members": [{"member": "AuCl(C2H4) (L = C2H4, ethylene)", "ωB97M-V": 9.7, "PBE0-D3(BJ)": 9.61, "r²SCAN-D4": 9.58, "B2GP-PLYP-D3(BJ)": 9.72, "CCSD(T)": 9.78}, {"member": "AuCl(CO) (L = CO, carbonyl)", "ωB97M-V": 10.39, "PBE0-D3(BJ)": 10.39, "r²SCAN-D4": 10.43, "B2GP-PLYP-D3(BJ)": 10.42, "CCSD(T)": 10.42}, {"member": "AuCl(N2) (L = N2, dinitrogen)", "ωB97M-V": 10.09, "PBE0-D3(BJ)": 10.09, "r²SCAN-D4": 10.12, "B2GP-PLYP-D3(BJ)": 10.16, "CCSD(T)": 10.16}, {"member": "AuCl(CNMe) (L = CNMe, methyl isocyanide)", "ωB97M-V": 9.34, "PBE0-D3(BJ)": 9.26, "r²SCAN-D4": 9.22, "B2GP-PLYP-D3(BJ)": 9.35, "CCSD(T)": 9.38}, {"member": "AuCl(PF3) (L = PF3, trifluorophosphine)", "ωB97M-V": 10.35, "PBE0-D3(BJ)": 10.29, "r²SCAN-D4": 10.28, "B2GP-PLYP-D3(BJ)": 10.37, "CCSD(T)": 10.4}, {"member": "AuCl(PH3) (L = PH3, phosphine)", "ωB97M-V": 9.59, "PBE0-D3(BJ)": 9.49, "r²SCAN-D4": 9.47, "B2GP-PLYP-D3(BJ)": 9.59, "CCSD(T)": 9.63}, {"member": "AuCl(PMe3) (L = PMe3, trimethylphosphine)", "ωB97M-V": 9.05, "PBE0-D3(BJ)": 8.9, "r²SCAN-D4": 8.84, "B2GP-PLYP-D3(BJ)": 9.04, "CCSD(T)": 9.11}, {"member": "AuCl(NH3) (L = NH3, ammine)", "ωB97M-V": 9.15, "PBE0-D3(BJ)": 9.04, "r²SCAN-D4": 8.97, "B2GP-PLYP-D3(BJ)": 9.18, "CCSD(T)": 9.23}], "agreement": {"margin": 0.05, "all methods": {"on_each_member's_sign": {"agree": 8, "disagree": 0}, "on_each_pair's_order": {"agree": 27, "disagree": 0, "too_close_to_tell": 1}}, "PBE0-D3(BJ) against ωB97M-V": {"on_each_member's_sign": {"agree": 8, "disagree": 0}, "on_each_pair's_order": {"agree": 27, "disagree": 0, "too_close_to_tell": 1}, "mean_difference": -0.0738, "mean_absolute_difference_as_percent_of_the_mean_size": 0.8, "mean_absolute_difference_in_changes_between_members_as_percent_of_their_mean_size": 9.8}, "r²SCAN-D4 against ωB97M-V": {"on_each_member's_sign": {"agree": 8, "disagree": 0}, "on_each_pair's_order": {"agree": 27, "disagree": 0, "too_close_to_tell": 1}, "mean_difference": -0.0938, "mean_absolute_difference_as_percent_of_the_mean_size": 1.1, "mean_absolute_difference_in_changes_between_members_as_percent_of_their_mean_size": 16.6}, "B2GP-PLYP-D3(BJ) against ωB97M-V": {"on_each_member's_sign": {"agree": 8, "disagree": 0}, "on_each_pair's_order": {"agree": 27, "disagree": 0, "too_close_to_tell": 1}, "mean_difference": 0.0212, "mean_absolute_difference_as_percent_of_the_mean_size": 0.2, "mean_absolute_difference_in_changes_between_members_as_percent_of_their_mean_size": 4.3}, "CCSD(T) against ωB97M-V": {"on_each_member's_sign": {"agree": 8, "disagree": 0}, "on_each_pair's_order": {"agree": 27, "disagree": 0, "too_close_to_tell": 1}, "mean_difference": 0.0563, "mean_absolute_difference_as_percent_of_the_mean_size": 0.6, "mean_absolute_difference_in_changes_between_members_as_percent_of_their_mean_size": 3.7}}}, {"quantity": "the adiabatic ionisation energy, in eV", "methods_and_checks": ["Single points in PySCF, in a triple-zeta basis with diffuse functions (quadruple zeta for CCSD(T)), on ωB97X-D3(BJ) structures, with a shared spin–orbit shift and, unless the value is vertical, zero-point energy. A member may never have been made. Each ion has the lowest form that any start reached. Other isomers weren't searched for, and may lie lower. The check that follows covers only the members that are marked as within it. On 23 measured adiabatic ionisation energies of transition metals' compounds (small oxides, carbonyls, Cp compounds and three monofluorides), ωB97M-V is off by a mean of 0.22 eV (2.9%), which passes the limit of 5% that was set beforehand, as do its trends."], "members": [{"member": "AuCl(C2H4) (L = C2H4, ethylene)", "ωB97M-V": 9.65, "PBE0-D3(BJ)": 9.59, "r²SCAN-D4": 9.56, "B2GP-PLYP-D3(BJ)": 9.69, "CCSD(T)": 9.74}, {"member": "AuCl(CO) (L = CO, carbonyl)", "ωB97M-V": 10.32, "PBE0-D3(BJ)": 10.36, "r²SCAN-D4": 10.45, "B2GP-PLYP-D3(BJ)": 10.41, "CCSD(T)": 10.39}, {"member": "AuCl(N2) (L = N2, dinitrogen)", "ωB97M-V": 10.06, "PBE0-D3(BJ)": 10.09, "r²SCAN-D4": 10.14, "B2GP-PLYP-D3(BJ)": 10.16, "CCSD(T)": 10.15}, {"member": "AuCl(CNMe) (L = CNMe, methyl isocyanide)", "ωB97M-V": 9.27, "PBE0-D3(BJ)": 9.22, "r²SCAN-D4": 9.21, "B2GP-PLYP-D3(BJ)": 9.32, "CCSD(T)": 9.34}, {"member": "AuCl(PF3) (L = PF3, trifluorophosphine)", "ωB97M-V": 10.2, "PBE0-D3(BJ)": 10.15, "r²SCAN-D4": 10.17, "B2GP-PLYP-D3(BJ)": 10.24, "CCSD(T)": 10.25}, {"member": "AuCl(PH3) (L = PH3, phosphine)", "ωB97M-V": 9.49, "PBE0-D3(BJ)": 9.4, "r²SCAN-D4": 9.39, "B2GP-PLYP-D3(BJ)": 9.5, "CCSD(T)": 9.54}, {"member": "AuCl(PMe3) (L = PMe3, trimethylphosphine)", "ωB97M-V": 8.89, "PBE0-D3(BJ)": 8.68, "r²SCAN-D4": 8.59, "B2GP-PLYP-D3(BJ)": 8.86, "CCSD(T)": 9.0}, {"member": "AuCl(NH3) (L = NH3, ammine)", "ωB97M-V": 9.09, "PBE0-D3(BJ)": 8.98, "r²SCAN-D4": 8.9, "B2GP-PLYP-D3(BJ)": 9.11, "CCSD(T)": 9.17}], "agreement": {"margin": 0.05, "all methods": {"on_each_member's_sign": {"agree": 8, "disagree": 0}, "on_each_pair's_order": {"agree": 27, "disagree": 0, "too_close_to_tell": 1}}, "PBE0-D3(BJ) against ωB97M-V": {"on_each_member's_sign": {"agree": 8, "disagree": 0}, "on_each_pair's_order": {"agree": 28, "disagree": 0}, "mean_difference": -0.0625, "mean_absolute_difference_as_percent_of_the_mean_size": 0.8, "mean_absolute_difference_in_changes_between_members_as_percent_of_their_mean_size": 14.3}, "r²SCAN-D4 against ωB97M-V": {"on_each_member's_sign": {"agree": 8, "disagree": 0}, "on_each_pair's_order": {"agree": 27, "disagree": 0, "too_close_to_tell": 1}, "mean_difference": -0.07, "mean_absolute_difference_as_percent_of_the_mean_size": 1.3, "mean_absolute_difference_in_changes_between_members_as_percent_of_their_mean_size": 25.4}, "B2GP-PLYP-D3(BJ) against ωB97M-V": {"on_each_member's_sign": {"agree": 8, "disagree": 0}, "on_each_pair's_order": {"agree": 28, "disagree": 0}, "mean_difference": 0.04, "mean_absolute_difference_as_percent_of_the_mean_size": 0.5, "mean_absolute_difference_in_changes_between_members_as_percent_of_their_mean_size": 7.7}, "CCSD(T) against ωB97M-V": {"on_each_member's_sign": {"agree": 8, "disagree": 0}, "on_each_pair's_order": {"agree": 28, "disagree": 0}, "mean_difference": 0.0762, "mean_absolute_difference_as_percent_of_the_mean_size": 0.8, "mean_absolute_difference_in_changes_between_members_as_percent_of_their_mean_size": 3.8}}}, {"quantity": "the adiabatic electron affinity, in eV"}, {"quantity": "the peak of the total cross section for ionisation by electrons, in Å²", "methods_and_checks": ["The binary-encounter-Bethe (BEB) model, on PySCF's Hartree–Fock orbitals with its threshold moved to DFT's ionisation energy, or on G₀W₀'s levels from ωB97X-D3(BJ). Both have core potentials beyond Ne. On 1 measured peak cross section of a transition metal's compound, BEB on Hartree–Fock's levels is off by 0.30 Å² (2.0%), but that is too few to judge."], "members": [{"member": "AuCl(C2H4) (L = C2H4, ethylene)", "BEB on Hartree–Fock's levels": 14.0, "BEB on G₀W₀'s levels": 15.6}, {"member": "AuCl(CO) (L = CO, carbonyl)", "BEB on Hartree–Fock's levels": 11.0, "BEB on G₀W₀'s levels": 12.3}, {"member": "AuCl(N2) (L = N2, dinitrogen)", "BEB on Hartree–Fock's levels": 11.4, "BEB on G₀W₀'s levels": 12.8}, {"member": "AuCl(CNMe) (L = CNMe, methyl isocyanide)", "BEB on Hartree–Fock's levels": 15.1, "BEB on G₀W₀'s levels": 16.9}, {"member": "AuCl(PF3) (L = PF3, trifluorophosphine)", "BEB on Hartree–Fock's levels": 13.1, "BEB on G₀W₀'s levels": 15.1}, {"member": "AuCl(PH3) (L = PH3, phosphine)", "BEB on Hartree–Fock's levels": 13.6, "BEB on G₀W₀'s levels": 15.2}, {"member": "AuCl(PMe3) (L = PMe3, trimethylphosphine)", "BEB on Hartree–Fock's levels": 20.9, "BEB on G₀W₀'s levels": 23.7}, {"member": "AuCl(NH3) (L = NH3, ammine)", "BEB on Hartree–Fock's levels": 12.9, "BEB on G₀W₀'s levels": 14.4}], "agreement": {"BEB on G₀W₀'s levels against BEB on Hartree–Fock's levels": {"on_each_member's_sign": {"agree": 8, "disagree": 0}, "on_each_pair's_order": {"agree": 28, "disagree": 0}, "mean_difference": 1.75, "mean_absolute_difference_as_percent_of_the_mean_size": 12.5, "mean_absolute_difference_in_changes_between_members_as_percent_of_their_mean_size": 15.7}}}, {"quantity": "the mean static electronic polarisability, in Å³", "methods_and_checks": ["ωB97M-V without its VV10 term, in PySCF, with all electrons in x2c-TZVPPall and diffuse functions. The polarisability is the electronic part alone, from the dipole in small static fields. The check that follows covers only the members that are marked as within it. On 16 measured polarisabilities (of hydrides, halides, three metallocenes and OsO4), ωB97M-V is off by a mean of 0.31 Å³ (3.6%), which passes the limit of 6% that was set beforehand, as do its trends."], "members": [{"member": "AuCl(C2H4) (L = C2H4, ethylene)", "ωB97M-V": 10.7}, {"member": "AuCl(CO) (L = CO, carbonyl)", "ωB97M-V": 9.01}, {"member": "AuCl(N2) (L = N2, dinitrogen)", "ωB97M-V": 9.04}, {"member": "AuCl(CNMe) (L = CNMe, methyl isocyanide)", "ωB97M-V": 12.2}, {"member": "AuCl(PF3) (L = PF3, trifluorophosphine)", "ωB97M-V": 10.5}, {"member": "AuCl(PH3) (L = PH3, phosphine)", "ωB97M-V": 11.1}, {"member": "AuCl(PMe3) (L = PMe3, trimethylphosphine)", "ωB97M-V": 16.7}, {"member": "AuCl(NH3) (L = NH3, ammine)", "ωB97M-V": 8.75}]}]}